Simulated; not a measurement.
{"formula": "SrPO3F", "space_group": "P2_1/c", "property": "dielectric response", "method": {"name": "r²SCAN perturbation theory, at 0 K", "program": "dft", "known_error": "In our tests against measurements, in r²SCAN, electronic permittivities of main-group and closed-shell compounds were typically 4% too high (65 crystals), and static ones under 20 were 4% off (85, mostly measured at room temperature)."}, "notes": ["The indices and the reflectance, at normal incidence, hold well below the gap and above the vibrations, and the polarisability is by Clausius and Mossotti's relation. A single permittivity is a mean over directions, and the single index and the reflectance follow from the mean electronic permittivity. The principal indices are listed lowest first, and the birefringence is their spread.", "Tensors have x along a and y in the plane of a and b, and a Born tensor is that of the atom at its site's listed position, with a row for each direction of the field. An element's sites are numbered in the structure's order.", "The listed frequencies are harmonic, at Γ and transverse, with each degenerate set given once. Stability away from Γ wasn't calculated.", "The remaining notes are on the crystal's structure and ground state.", "The gap in r²SCAN is typically 20 to 30% too narrow, by our tests."], "values": {"static_permittivity": 7.18, "electronic_permittivity": 2.51, "ionic_permittivity": 4.68, "refractive_index": 1.58, "principal_refractive_indices": [1.555, 1.591, 1.604], "birefringence": 0.049, "reflectance_below_the_gap": 0.051, "electronic_polarisability_Å3_per_formula_unit": 6.53, "static_permittivity_tensor": [[7.87, 0, 0.03], [0, 6.45, 0], [0.03, 0, 7.23]], "electronic_permittivity_tensor": [[2.57, 0, -0.03], [0, 2.53, 0], [-0.03, 0, 2.43]], "born_charges_e": [{"site": "Sr", "mean": 2.54, "tensor": [[2.54, 0.13, 0], [0.02, 2.63, -0.14], [-0.02, -0.19, 2.45]]}, {"site": "P", "mean": 3.26, "tensor": [[3.51, -0.01, -0.13], [-0.04, 3.27, 0.01], [-0.06, 0.02, 2.99]]}, {"site": "O1", "mean": -1.6, "tensor": [[-1.45, -0.42, 0.02], [-0.41, -2.02, -0.13], [-0.02, -0.15, -1.33]]}, {"site": "O2", "mean": -1.57, "tensor": [[-1.66, 0.38, 0.21], [0.37, -1.95, -0.24], [0.15, -0.22, -1.09]]}, {"site": "O3", "mean": -1.56, "tensor": [[-1.97, 0.2, 0.32], [0.2, -1.22, -0.24], [0.37, -0.21, -1.5]]}, {"site": "F", "mean": -1.07, "tensor": [[-0.98, 0.14, -0.4], [0.15, -0.72, 0.35], [-0.42, 0.33, -1.51]]}], "infrared_active_frequencies_cm-1": [83, 93, 105, 126, 132, 144, 150, 157, 167, 177, 187, 193, 194, 207, 212, 360, 370, 411, 432, 507, 515, 533, 536, 554, 565, 730, 730, 1007, 1013, 1122, 1129, 1180, 1191], "permittivity_that_each_adds": [0.04, 0.49, 0.04, 0.14, 0.96, 0.24, 0.0, 0.36, 0.58, 0.03, 0.34, 0.02, 0.04, 0.45, 0.27, 0.0, 0.0, 0.0, 0.0, 0.07, 0.08, 0.0, 0.01, 0.08, 0.0, 0.02, 0.15, 0.03, 0.0, 0.12, 0.03, 0.09, 0.0], "other_optical_frequencies_cm-1": [82, 89, 94, 109, 112, 123, 124, 132, 135, 137, 146, 162, 167, 175, 185, 205, 226, 231, 363, 372, 400, 414, 511, 524, 529, 546, 561, 563, 728, 762, 1011, 1014, 1126, 1159, 1173, 1199], "highest_polar_longitudinal_frequency_cm-1": 1257}, "measured": ["Measured: highest zone-centre phonon 1192 cm⁻¹ (powder, ATR infrared spectroscopy)."], "structure": {"cell": {"a": 6.707, "b": 7.118, "c": 8.724, "beta": 128.26}, "sites": [["Sr", "4e", 0.1651, 0.1376, 0.271], ["P", "4e", 0.2839, 0.6451, 0.1799], ["O", "4e", 0.1152, 0.6831, 0.6172], ["O", "4e", 0.1985, 0.0136, 0.741], ["O", "4e", 0.3529, 0.5994, 0.0494], ["F", "4e", 0.4419, 0.2042, 0.1224]], "relaxed_in": "r²SCAN", "starting_structure": "a calculated one from the Materials Cloud three-dimensional crystals database, as copied in the data set Massive Atomic Diversity"}, "ground_state": {"method": "r²SCAN", "program": "dft", "energy_above_hull_meV_per_atom": 0, "magnetic_order": "none"}, "notes_on_the_results": {"notes": ["Of the 4.68 that the ions add to the mean permittivity, 0.96 comes from the vibration at 132 cm⁻¹ (kinetic energy 56% O and 29% Sr), 0.58 from that at 167 cm⁻¹ (44% Sr, 38% F and 16% O) and 0.49 from that at 93 cm⁻¹ (47% Sr and 38% O). The polar vibrations' mean frequency, weighted by what each adds and taken over inverse squares, is 152 cm⁻¹.", "The lowest optical vibration's kinetic energy is 45% Sr, 22% F, 21% O and 12% P, and the highest one's 55% O and 45% P.", "The structure's symmetry forbids piezoelectricity."]}, "run_times": {"this_property": ["r²SCAN DFPT Γ-point phonons, permittivity and Born charges with their ground state (24 atoms, 36 k-points, further k-points of its own for the field's response): 53 s on 16 vCPUs (AMD EPYC)."]}}